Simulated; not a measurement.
{"material": "amorphous SiO₂/largely crystalline HfO₂ with an oxide layer of 50% W and 50% Yb, at 10.9×10¹⁴ cations/cm²", "family": "thinner and thicker dipole layers between amorphous silica and largely crystalline hafnia", "design": {"dopant": "Yb", "codopant": "W", "share": 50, "cations": 12}, "added_cations_1e14_per_cm2": {"W": 5.44, "Yb": 5.44}, "method": "Learned potentials made this structure. NEP89 quenched the two films, and PET-MAD relaxed them, and then, with every mass set to 25 u, melted the middle of the stack at 5000 K, held it at 3200 K for 4.5 ps, cooled it to 1400 K in 9 ps and then to 100 K, and relaxed it. r²SCAN in VASP at 420 eV (PAW, Γ point, dipole correction) then relaxed it for up to 12 steps, towards 0.12 eV/Å. Atoms tagged 0 stayed where the potentials put them, and those tagged 2 moved as one body. A threshold shift is the vacuum step of a blank, which is the same stack with a layer of HfO₂, less this stack's. The learned potential is poor for open 4f shells, so it melted Lu in place of Yb, and only the DFT relaxation tells the two apart. There Yb is trivalent, with its 4f electrons held in the core, so their levels are left out of the gap. Our DFT code has no PAW file of Eu, Gd or Yb with 4f in the core, so VASP calculated these cells. The undoped ones are our DFT code's. The blank's layer has as many cations as this one. What HSE06 adds to the blank is taken from a blank with eight. No cell was tested for whether bonds still join the silica to the hafnia.", "check_against_measurements": "At this dose the method failed its check. With La, Al and Y, mean shifts from the blank were 0.37 V off, where predicting no shift gives 0.29, though the three came out in the measured order. From the stack with no layer, which wasn't the check's zero, they were 0.20 V off. The measured values were interpolated or scaled from other doses, and the other elements and quantities are unchecked at this one. No measured shift was compared for W. No measured shift was compared for Yb.", "limits": "There is no silicon channel, gate metal or fixed charge, and the layer was put at the interface by hand. The potentials have no explicit long-range electrostatics. PET-MAD's energies favour large dipoles more than r²SCAN's do, so it probably exaggerates differences between layers. The slab's free faces can set its gap. The melt's height is fixed by an assumed volume for each oxide, which the added thickness mostly repeats.", "note": "This is one small glass. Its step scatters from glass to glass by 0.6 to 1.2 V, depending on the layer, so only the mean of many is a prediction. A state's shares are of its weight inside VASP's PAW spheres, and another division would give other shares.", "zero_of_the_shifts": "The blank only adds HfO₂ to HfO₂, which should shift nothing, yet its vacuum step lies 0.41 ± 0.05 V from that of the stack with no layer, for an unknown cause. So the zero of these shifts is unsure by about that much, and those from the blank were mostly more negative than the measured ones. This layer's mean shift is negative from the blank and positive from the stack with no layer, so the calculation doesn't show which way it moves a threshold.", "threshold_shift_of_all_cells_V": {"mean": -0.281, "standard_error": 0.092, "cells": 128, "mean_from_the_stack_with_no_layer": 0.129}, "r2SCAN": {"vacuum_step_hafnia_less_silica_eV": -1.436, "slab_gap_eV": 2.573, "highest_filled_state_shares": {"O": 0.98, "Si": 0.02, "Hf": 0.0, "Yb": 0.0, "W": 0.0}, "lowest_empty_state_shares": {"O": 0.21, "Si": 0.0, "Hf": 0.05, "Yb": 0.02, "W": 0.71}, "threshold_shift_V": -0.502, "largest_force_left_eV_per_angstrom": 0.291, "dopants": {"W": {"effective_coordination_number": 4.5, "oxygen_bond_angstrom": 1.837, "share_of_its_oxygens_on_Si": 0.23, "share_of_its_oxygens_on_Hf": 0.31}, "Yb": {"effective_coordination_number": 5.61, "oxygen_bond_angstrom": 2.211, "share_of_its_oxygens_on_Si": 0.13, "share_of_its_oxygens_on_Hf": 0.47}}, "Si_O_Si_bridges": 42, "oxygens_on_one_Si": 11, "O_O_bonds": 0}, "structure_from_the_learned_potentials": {"cell_angstrom": [10.5, 10.5, 32.0], "elements": "O O Si O O O O Si O O O Si O O O Si O Si Si O O O O O O O Si O Si Si O O O Si O O Si O Si O Si O O O O Si O O Si O Si O O O O Si O O Si O O Si Si O O Si Si O Si Si O O O Hf O Hf O Hf Hf Hf Hf Hf O O O O O Hf O O O O O O O Hf O Hf O Hf O Hf O O Hf O Hf O Hf O O O Hf O O O O Hf O O O O O Hf O Hf Hf O O O Hf O Hf O O O O Hf O Hf O O O O Yb O O O O Yb W O O O O O W O O O O O O W O O O W W O O Yb O O W O O O O O Yb Yb Yb", "tags": "011101100111100111110100110110010101000001100110000011000111101100001101111222121222221211121211222122211122121111222122121211211211111122222121111111111111111111111111111111111111111", "positions_angstrom": [[8.967, 6.445, 8.496], [9.602, 10.408, 13.336], [0.814, 1.239, 16.381], [4.853, 6.8, 10.063], [9.405, 0.626, 8.382], [8.188, 6.314, 12.715], [9.263, 4.885, 10.669], [9.169, 3.607, 6.627], [5.308, 5.463, 5.668], [7.671, 2.421, 15.28], [7.595, 9.038, 12.734], [7.32, 7.572, 12.132], [0.623, 7.68, 11.223], [7.286, 8.563, 8.26], [1.901, 3.538, 7.909], [0.552, 0.546, 13.312], [8.621, 0.158, 10.855], [2.035, 4.329, 9.304], [9.748, 10.295, 9.729], [6.664, 2.543, 8.766], [4.008, 9.13, 7.749], [3.645, 4.658, 9.406], [6.119, 5.39, 8.101], [0.86, 5.498, 9.169], [3.014, 9.394, 10.012], [7.379, 1.22, 12.922], [3.455, 10.267, 8.744], [5.742, 7.36, 12.416], [1.681, 3.054, 12.21], [6.698, 5.622, 6.549], [3.082, 10.198, 5.587], [8.456, 3.686, 13.007], [2.336, 0.606, 7.92], [8.27, 10.466, 12.428], [7.866, 4.524, 6.202], [2.509, 4.017, 15.492], [9.377, 0.523, 6.755], [7.292, 7.122, 6.193], [1.704, 3.716, 6.306], [3.676, 7.601, 5.453], [1.979, 0.696, 6.325], [0.705, 10.289, 10.48], [4.3, 5.164, 12.132], [3.804, 6.419, 7.633], [4.608, 0.813, 9.267], [5.394, 3.95, 11.991], [4.971, 2.729, 10.989], [8.884, 2.026, 6.303], [8.414, 7.812, 9.17], [9.402, 3.874, 8.212], [4.685, 5.792, 8.824], [0.396, 0.261, 6.178], [1.742, 3.437, 10.632], [1.078, 4.41, 13.015], [2.661, 4.949, 5.743], [9.754, 5.168, 9.117], [0.123, 4.007, 5.945], [2.379, 1.555, 16.731], [7.375, 2.66, 13.693], [6.713, 4.643, 11.325], [7.677, 7.565, 10.568], [7.172, 8.71, 6.626], [8.223, 4.882, 11.905], [2.982, 2.557, 12.964], [8.358, 9.813, 6.257], [4.127, 9.036, 6.132], [3.829, 6.07, 6.05], [2.122, 2.226, 5.75], [4.484, 6.733, 11.639], [5.496, 2.087, 9.61], [5.762, 9.239, 5.96], [9.688, 8.753, 9.271], [1.636, 10.152, 20.8], [0.253, 8.325, 21.29], [8.976, 4.183, 21.166], [3.778, 9.544, 25.012], [0.277, 5.663, 26.492], [2.026, 1.708, 26.116], [0.346, 0.43, 19.416], [7.274, 4.3, 25.022], [5.468, 5.374, 22.422], [2.027, 6.96, 26.12], [9.017, 5.71, 24.54], [7.279, 8.108, 26.547], [9.014, 0.46, 24.529], [0.276, 8.106, 26.543], [3.623, 1.719, 21.774], [0.276, 4.297, 25.018], [7.639, 1.762, 22.07], [2.577, 5.49, 17.87], [7.024, 6.825, 21.976], [5.529, 8.43, 24.731], [5.166, 2.312, 15.963], [2.025, 5.709, 24.537], [7.224, 7.559, 17.888], [7.357, 6.616, 19.867], [7.274, 2.855, 26.545], [7.276, 9.546, 25.012], [9.023, 3.184, 24.728], [9.017, 5.741, 22.424], [9.026, 8.43, 24.728], [0.275, 9.545, 25.014], [7.271, 0.413, 26.486], [1.783, 1.954, 19.49], [5.468, 8.576, 21.93], [7.224, 4.504, 22.977], [9.022, 1.71, 26.114], [5.525, 3.184, 24.731], [2.175, 0.499, 22.454], [5.528, 5.712, 24.539], [5.326, 5.454, 20.322], [7.782, 2.495, 17.98], [7.72, 3.003, 20.13], [9.492, 1.859, 20.082], [3.778, 0.41, 26.485], [2.028, 3.181, 24.726], [0.277, 2.853, 26.538], [9.334, 0.694, 22.265], [5.524, 0.461, 24.527], [3.777, 8.105, 26.543], [3.461, 10.13, 18.75], [2.027, 8.43, 24.728], [9.207, 6.958, 20.591], [5.528, 6.959, 26.125], [1.028, 0.83, 14.817], [4.016, 1.579, 19.75], [5.524, 1.706, 26.115], [9.481, 9.927, 20.666], [3.708, 4.528, 22.931], [0.268, 0.413, 26.485], [5.74, 1.085, 22.306], [2.148, 8.453, 16.626], [2.124, 5.983, 22.485], [0.265, 9.724, 22.925], [0.552, 1.873, 12.402], [0.506, 1.775, 22.275], [7.273, 5.663, 26.502], [9.025, 6.961, 26.124], [3.773, 2.853, 26.545], [3.776, 4.297, 25.019], [2.023, 0.458, 24.532], [5.516, 1.206, 18.297], [3.776, 5.663, 26.494], [0.48, 4.624, 22.707], [5.825, 9.489, 18.405], [0.161, 0.224, 17.441], [3.824, 3.446, 18.876], [3.9, 9.781, 22.881], [4.309, 7.03, 22.465], [0.49, 3.489, 20.756], [6.259, 6.473, 16.715], [7.67, 4.801, 19.057], [2.018, 7.538, 21.348], [0.121, 4.192, 18.722], [5.139, 5.535, 17.71], [2.297, 6.692, 14.484], [3.7, 5.293, 19.259], [1.629, 9.87, 12.889], [2.456, 4.967, 20.595], [7.511, 5.329, 16.23], [0.051, 2.66, 16.489], [0.04, 7.046, 22.812], [3.991, 10.18, 14.594], [1.449, 5.159, 14.669], [1.029, 8.632, 19.038], [5.583, 6.991, 15.158], [3.513, 7.252, 19.316], [2.685, 8.546, 18.306], [6.595, 1.658, 16.793], [5.766, 2.534, 20.647], [0.018, 5.324, 15.687], [1.83, 3.468, 17.682], [5.874, 3.291, 13.412], [6.93, 10.437, 16.612], [1.798, 8.896, 11.334], [6.046, 8.169, 20.047], [3.191, 7.683, 11.957], [5.294, 10.455, 20.728], [4.636, 8.287, 17.206], [6.911, 9.768, 22.794], [3.496, 1.607, 14.816], [3.792, 8.291, 15.181], [9.136, 4.148, 17.228]]}, "structure_after_r2SCAN": {"cell_angstrom": [10.5, 10.5, 32.0], "elements": "O O Si O O O O Si O O O Si O O O Si O Si Si O O O O O O O Si O Si Si O O O Si O O Si O Si O Si O O O O Si O O Si O Si O O O O Si O O Si O O Si Si O O Si Si O Si Si O O O Hf O Hf O Hf Hf Hf Hf Hf O O O O O Hf O O O O O O O Hf O Hf O Hf O Hf O O Hf O Hf O Hf O O O Hf O O O O Hf O O O O O Hf O Hf Hf O O O Hf O Hf O O O O Hf O Hf O O O O Yb O O O O Yb W O O O O O W O O O O O O W O O O W W O O Yb O O W O O O O O Yb Yb Yb", "tags": "011101100111100111110100110110010101000001100110000011000111101100001101111222121222221211121211222122211122121111222122121211211211111122222121111111111111111111111111111111111111111", "positions_angstrom": [[8.967, 6.445, 8.496], [9.815, 10.583, 13.197], [1.256, 1.68, 16.394], [4.878, 6.806, 10.057], [9.405, 0.626, 8.382], [8.148, 6.332, 12.712], [9.234, 4.936, 10.644], [9.169, 3.607, 6.627], [5.308, 5.463, 5.668], [7.998, 2.636, 15.183], [7.778, 9.068, 12.775], [7.355, 7.644, 12.155], [0.544, 7.865, 11.477], [7.286, 8.563, 8.26], [1.901, 3.538, 7.909], [0.751, 0.737, 13.436], [8.609, 0.181, 10.83], [2.048, 4.346, 9.306], [9.756, 10.307, 9.732], [6.672, 2.518, 8.685], [4.008, 9.13, 7.749], [3.655, 4.663, 9.399], [6.119, 5.39, 8.101], [0.86, 5.498, 9.169], [2.969, 9.416, 9.999], [7.49, 1.233, 12.965], [3.455, 10.267, 8.744], [5.745, 7.531, 12.413], [1.977, 3.328, 12.309], [6.698, 5.622, 6.549], [3.082, 10.198, 5.587], [8.545, 3.71, 12.873], [2.336, 0.606, 7.92], [8.407, 10.512, 12.43], [7.866, 4.524, 6.202], [3.207, 4.426, 15.474], [9.377, 0.523, 6.755], [7.292, 7.122, 6.193], [1.704, 3.716, 6.306], [3.676, 7.601, 5.453], [1.979, 0.696, 6.325], [0.699, 10.374, 10.508], [4.349, 5.269, 12.178], [3.804, 6.419, 7.633], [4.608, 0.813, 9.267], [5.322, 3.934, 12.036], [5.043, 2.734, 10.953], [8.884, 2.026, 6.303], [8.414, 7.812, 9.17], [9.402, 3.874, 8.212], [4.685, 5.792, 8.824], [0.396, 0.261, 6.178], [1.806, 3.554, 10.704], [1.536, 4.741, 13.116], [2.661, 4.949, 5.743], [9.754, 5.168, 9.117], [0.123, 4.007, 5.945], [2.866, 1.951, 16.493], [7.537, 2.706, 13.636], [6.657, 4.65, 11.37], [7.678, 7.599, 10.578], [7.172, 8.71, 6.626], [8.183, 4.931, 11.859], [3.423, 2.932, 12.895], [8.358, 9.813, 6.257], [4.127, 9.036, 6.132], [3.829, 6.07, 6.05], [2.122, 2.226, 5.75], [4.51, 6.826, 11.633], [5.515, 2.088, 9.564], [5.762, 9.239, 5.96], [9.699, 8.754, 9.293], [2.435, 10.706, 20.872], [1.086, 8.915, 21.341], [9.825, 4.767, 21.246], [4.609, 10.19, 25.061], [1.108, 6.309, 26.54], [2.856, 2.354, 26.164], [1.098, 1.045, 19.546], [8.105, 4.946, 25.071], [6.278, 6.0, 22.477], [2.858, 7.606, 26.169], [9.847, 6.356, 24.589], [8.109, 8.754, 26.595], [9.845, 1.106, 24.577], [1.107, 8.752, 26.591], [4.403, 2.301, 21.876], [1.107, 4.943, 25.066], [8.462, 2.376, 22.138], [3.326, 5.885, 17.883], [7.812, 7.451, 22.057], [6.36, 9.076, 24.78], [5.667, 2.786, 16.261], [2.856, 6.355, 24.585], [7.958, 8.161, 18.016], [8.116, 7.242, 19.965], [8.105, 3.501, 26.593], [8.107, 10.192, 25.061], [9.854, 3.83, 24.777], [9.859, 6.342, 22.472], [9.856, 9.076, 24.777], [1.106, 10.191, 25.062], [8.102, 1.059, 26.535], [2.584, 2.506, 19.525], [6.289, 9.194, 22.059], [8.048, 5.142, 23.025], [9.853, 2.356, 26.163], [6.355, 3.83, 24.779], [2.964, 1.059, 22.516], [6.358, 6.358, 24.587], [6.085, 6.052, 20.384], [8.441, 3.16, 17.979], [8.522, 3.614, 20.247], [10.234, 2.476, 20.084], [4.608, 1.056, 26.534], [2.859, 3.827, 24.774], [1.107, 3.499, 26.586], [10.103, 1.259, 22.378], [6.354, 1.107, 24.575], [4.608, 8.751, 26.591], [4.239, 10.691, 18.814], [2.857, 9.076, 24.777], [9.981, 7.571, 20.689], [6.359, 7.605, 26.173], [0.98, 0.918, 14.999], [4.813, 2.15, 19.885], [6.355, 2.352, 26.164], [10.28, 10.52, 20.795], [4.54, 5.151, 22.997], [1.099, 1.059, 26.534], [6.558, 1.716, 22.393], [2.868, 9.019, 16.633], [2.95, 6.589, 22.528], [1.1, 10.319, 23.0], [0.912, 2.143, 12.665], [1.287, 2.316, 22.247], [8.104, 6.309, 26.551], [9.856, 7.607, 26.173], [4.604, 3.499, 26.593], [4.607, 4.943, 25.068], [2.854, 1.104, 24.581], [6.314, 1.745, 18.538], [4.607, 6.309, 26.543], [1.305, 5.218, 22.784], [6.51, 10.047, 18.523], [0.736, 0.808, 17.646], [4.618, 3.954, 18.948], [4.709, 10.387, 22.966], [5.116, 7.647, 22.54], [1.311, 4.078, 20.817], [7.031, 7.088, 16.788], [8.481, 5.423, 19.201], [2.847, 8.122, 21.365], [0.981, 4.694, 18.761], [5.897, 6.088, 17.733], [3.068, 7.086, 14.516], [4.469, 5.812, 19.273], [1.855, 10.103, 12.931], [3.238, 5.524, 20.659], [8.32, 5.956, 16.338], [0.646, 3.183, 16.514], [0.902, 7.63, 22.848], [4.638, 10.686, 14.571], [2.13, 5.588, 14.682], [1.783, 9.204, 19.095], [6.397, 7.617, 15.202], [4.218, 7.753, 19.277], [3.421, 9.116, 18.321], [7.238, 2.198, 16.914], [6.554, 3.151, 20.799], [0.797, 5.859, 15.812], [2.605, 3.857, 17.673], [5.961, 3.267, 13.449], [7.592, 10.952, 16.793], [1.802, 9.025, 11.416], [6.767, 8.754, 20.171], [3.176, 7.734, 11.886], [6.102, 11.051, 20.867], [5.36, 8.838, 17.249], [7.776, 10.406, 22.883], [4.208, 2.133, 14.784], [4.518, 8.801, 15.212], [9.927, 4.758, 17.368]]}, "run_times": ["melt and quench of 2 cells with the learned potential PET-MAD, 64 runs (183 atoms): 2,363 to 5,221 s each on 4 vCPUs (AMD EPYC, Intel Xeon).", "r²SCAN relaxation in VASP, 128 runs (183 atoms): 1,918 to 6,652 s each on 16 vCPUs (AMD EPYC, Intel Xeon).", "HSE06 single point in VASP, 4 runs (183 atoms): 1,917 to 3,871 s each on 16 vCPUs (AMD EPYC)."]}